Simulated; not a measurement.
{"formula": "CsVF6", "space_group": "R-3m", "property": "refractive index and optical absorption", "method": {"name": "r²SCAN by independent particles, moved to HSE06's gap, without excitons, local fields, phonons or spin–orbit coupling", "program": "dft", "known_error": "In our tests on 54 crystals with direct gaps over 1.2 eV, it missed the refractive index measured below the gap by 3% on average, while Abbe numbers were about a quarter too high, and absorption near the edge was often only half the measured."}, "notes": ["The onsets share the error of HSE06's gap. We have no test on such crystals, and in our tests on other compounds of early transition metals HSE06 was usually wider than the measured gap, mostly an edge of absorption, by 0.4 to 1.0 eV.", "Coordinates of k are in the reciprocal axes of the conventional cell.", "The remaining notes are on the crystal's structure and ground state.", "The gap of a halide in r²SCAN is typically 25 to 35% too narrow, by our tests."], "caution": "The crystal's structure or ground state is in some doubt; see the notes after the results.", "values": {"refractive_index_at_long_wavelengths": 1.62, "electronic_permittivity": 2.62, "refractive_index_at_589_nm": 1.65, "birefringence_at_long_wavelengths": 0.003, "birefringence_at_589_nm": 0.003, "abbe_number": 27, "onset_of_direct_absorption_at_1_per_μm_eV": 5.25, "onset_above_band_gap_eV": 0.15, "onset_of_direct_absorption_at_10_per_μm_eV": 5.61, "direct_absorption_at_589_nm_per_μm": 0, "efficiency_of_an_ideal_solar_cell_0.5_μm_thick_by_direct_absorption_percent": 0.0}, "structure": {"cell": {"a": 5.644, "c": 15.357}, "sites": [["Cs", "3a", 0, 0, 0], ["V", "3b", 0, 0, 0.5], ["F", "18h", 0.1488, 0.8512, 0.433]], "relaxed_in": "r²SCAN", "starting_structure": "a calculated one from the Alexandria database"}, "ground_state": {"method": "r²SCAN", "program": "dft", "energy_above_hull_meV_per_atom": 11, "magnetic_order": "none"}, "notes_on_the_results": {"notes": ["Every transition is moved up by 1.47 eV, which makes the least direct gap 5.18 eV, as in HSE06. The band gap in HSE06 is 5.09 eV, and without phonons nothing is absorbed between the two.", "The transition across r²SCAN's least direct gap, at the zone-boundary point k = (0, 0, 1.5), is forbidden or nearly so: its Kane energy 2|p|²/m is under 0.01 eV. The first transition at that point whose mean Kane energy is 1 eV or more lies 0.50 eV higher.", "The polarisations' onsets lie close together: their spread, from where one reaches 1 per μm to where all do, is 0.07 eV.", "Up to 12 eV, the mean ε₂, smoothed by 0.1 eV, has peaks of 8.3 at 5.9 eV, 2.1 at 7.0 eV, 5.5 at 8.9 eV and 4.4 at 10.1 eV.", "The remaining notes are on the crystal's structure and ground state.", "The crystal lies 11 meV per atom above another structure of this formula, one built by analogy with a form of CsNbF₆, in space group R-3."]}, "run_times": {"this_property": ["HSE06 single point with band energies (8 atoms, 50 k-points, bands at 2 k-points): 15 s on 16 vCPUs (Intel Xeon).", "r²SCAN single point with independent-particle optics (8 atoms, 5×5×5 k-mesh, 66 bands, k·p interpolation between the k-points): 20 s on 4 vCPUs (Intel Xeon).", "r²SCAN single point with independent-particle optics (8 atoms, 5×5×5 k-mesh, 1 k-point for the optics, 21 empty bands): 10 s on 4 vCPUs (Intel Xeon).", "Together these used 6.0 vCPU-minutes."]}}